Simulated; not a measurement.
{"formula": "C20H44Li2N4", "space_group": "P-1", "property": "point defect", "of": {"defect": "Si on N's site", "site": ["N", "2i", 0.1878, 0.1803, 0.0639]}, "method": {"name": "r²SCAN+rVV10 supercell at one k-point, searched from several starting structures in PBEsol, corrected for its size, and set against HSE06's band edges", "program": "VASP 6.6.1, with our DFT code for the band edges and the permittivity, and pydefect 0.10.1 for the correction", "known_error": "Twenty-four acceptors' levels were 0.26 eV from measured ones on average, and mostly too deep; formation energies were 0.5 eV off for Schottky and Frenkel pairs, nearly all in halides, and a like calculation of neutral oxygen vacancies was 0.8 eV off."}, "notes": ["Only the nearest neighbours are listed, so longer bonds may be left out.", "The remaining notes are on the crystal's structure and ground state.", "The gap in r²SCAN+rVV10 is typically 20 to 30% too narrow, by our tests."], "caution": "Some of these results are doubtful; see the notes after them.", "structure": {"cell": {"a": 7.674, "b": 8.805, "c": 9.04, "alpha": 108.26, "beta": 111.68, "gamma": 91.66}, "sites": [["Li", "2i", 0.0519, 0.3752, 0.0087], ["C", "2i", 0.0004, 0.4388, 0.6948], ["C", "2i", 0.043, 0.2803, 0.5921], ["C", "2i", 0.0923, 0.0109, 0.9886], ["C", "2i", 0.1399, 0.8369, 0.5296], ["C", "2i", 0.1853, 0.5558, 0.8068], ["C", "2i", 0.2572, 0.2382, 0.2498], ["C", "2i", 0.2627, 0.8544, 0.4348], ["C", "2i", 0.2862, 0.6871, 0.3296], ["C", "2i", 0.3513, 0.191, 0.0186], ["C", "2i", 0.4223, 0.709, 0.2486], ["N", "2i", 0.1058, 0.5856, 0.2078], ["N", "2i", 0.1878, 0.1803, 0.0639], ["H", "2i", 0.0647, 0.9706, 0.8536], ["H", "2i", 0.0854, 0.5089, 0.4011], ["H", "2i", 0.1257, 0.3059, 0.5241], ["H", "2i", 0.1324, 0.2267, 0.6822], ["H", "2i", 0.1105, 0.9549, 0.5938], ["H", "2i", 0.1389, 0.2401, 0.2889], ["H", "2i", 0.1625, 0.6755, 0.8745], ["H", "2i", 0.1884, 0.9346, 0.0448], ["H", "2i", 0.1958, 0.9189, 0.3473], ["H", "2i", 0.2186, 0.7887, 0.6291], ["H", "2i", 0.2614, 0.5736, 0.7309], ["H", "2i", 0.2784, 0.5091, 0.9014], ["H", "2i", 0.3062, 0.1407, 0.8811], ["H", "2i", 0.3332, 0.362, 0.3018], ["H", "2i", 0.3532, 0.1608, 0.3032], ["H", "2i", 0.359, 0.6293, 0.425], ["H", "2i", 0.3651, 0.7728, 0.1592], ["H", "2i", 0.4018, 0.9268, 0.5244], ["H", "2i", 0.4165, 0.3176, 0.0637], ["H", "2i", 0.4494, 0.5925, 0.1792], ["H", "2i", 0.4605, 0.1249, 0.077], ["H", "2i", 0.4412, 0.2201, 0.6548]], "relaxed_in": "r²SCAN+rVV10", "starting_structure": "a measured one from the Crystallography Open Database"}, "values": {"stable_charges": null, "transition_levels": null, "formation_energy_with_fermi_level_at_valence_band_top_eV": null, "formation_energy_with_fermi_level_in_mid_gap_eV": null}, "ground_state": {"method": "r²SCAN+rVV10", "program": "our DFT code", "energy_above_hull_meV_per_atom": 102, "magnetic_order": "none"}, "notes_on_the_results": {"notes": ["Charges from +1 to −1 were calculated, in a supercell of 140 atoms whose images lie 9.5 Å apart. There, at one mean-value k-point, away from Γ, VASP relaxed ten defect structures with PBEsol, and then, with r²SCAN+rVV10, the best at each charge that the defect held. A relaxation stops, often at its first step in the second functional, once it is predicted to gain under 4 meV more in the first or 8 meV in the second, and that gain is counted. One that runs out of steps may have up to 50 meV left. The size correction (after Kumagai and Oba) uses a static permittivity of 2.8 to 3.0 by axis. Of two sites it is on the one that is lowest at a charge of −1, by 2.37 eV in PBEsol. Its other charges were started only there, and on another site its levels may differ.", "The band edges are HSE06's, by our DFT code, 4.3 eV apart. Aligned by the mean electrostatic potential, HSE06's valence-band top lies 0.54 eV below r²SCAN+rVV10's, and its conduction-band bottom 0.40 eV above r²SCAN+rVV10's, whose gap is 3.40 eV with the supercell's settings. Unless it is said below, a deep level stays put while those edges move, so its depth changes by that edge's shift.", "The defect's levels aren't settled, since at a charge of +1 a run didn't finish or didn't settle.", "The study goes on without counting those runs of the defect, so none of the numbers below is settled. That leaves no calculated state at a charge of +1, though one there may be stable. It may lie far lower, so any formation energy below may be far too high, and any charge beyond those that were calculated is a guess. As the Fermi level rises through the gap, the defect's charge goes from 0 to −1. (0/−1) lies 1.70 eV above the valence-band top and 2.64 eV below the conduction-band bottom. A missing state could only deepen the acceptor level.", "At a charge of −1, it has 3 C at 1.90 to 1.94 Å, where N had 3 C at 1.47 Å, and lies 0.3 Å off the site, and 2 H atoms have moved 1.1 Å off their sites. At a charge of 0, with one unpaired electron and 47% of the atoms' spin on one Si, it has 3 C at 1.83 to 1.90 Å, where N had 3 C at 1.47 Å, and lies 0.3 Å off the site, and 4 H atoms have moved 0.7 to 0.9 Å off their sites.", "Formation energy, not settled: 2.96 eV with the Fermi level in mid-gap (3.43 eV at the valence-band top and 0.80 eV at the conduction-band bottom), with chemical potentials, counted from the elements at 0 K, of −2.66 eV for Si and −0.49 eV for N, in equilibrium with elemental C, solid CH₄ from the Materials Project, solid NH₃ from the Materials Project, solid Li₂CN₂ from the Materials Project and solid LiSi₂N₃ from the Materials Project. By these energies the crystal can't form from H₂ and N₂ at 1000 K and 1 bar (−0.71 eV for H and −1.03 eV for N), so, of the growths that its competing phases allow, the one that needs the least of those gases is taken, whether or not it is the best. These energies put the crystal 102 meV per atom above its competing phases of other formulas, so it is taken as level with them, which narrows the chemical potentials' range or fixes them.", "At a charge of 0 the defect can capture an electron from the conduction-band bottom, which frees 2.64 eV. Its luminescence isn't settled, since its levels aren't, so these numbers are only for information. The atoms then move, by 2.3 amu^½ Å in mass-weighted distance, and give 0.71 eV to phonons, so the emission peaks at 1.92 eV. Of that relaxation, 0.08 eV is the correction for the cell's size, mostly for the ions' polarisation beyond it. The motion and its forces are only those within the cell. By the forces that set off that motion, the phonons' mean energy is 85 meV, and so the Huang–Rhys factor is 8.4. That makes the band 0.58 eV wide at half its height in the cold, and 0.60 eV at 300 K. The two states' parabolas cross 1.3 eV up, which is the classical barrier to capture without light. Any error in HSE06's gap passes into these energies.", "At a charge of +1 at least one starting structure didn't settle, or rearranged the whole cell, and is left out.", "The remaining notes are on the crystal's structure and ground state.", "Its volume ends 6% smaller than in the measured structure from which it began. The calculation leaves out thermal and zero-point expansion."]}, "run_times": {"this_property": ["Our DFT code, r²SCAN single point, 2 runs (70 atoms): 7 s (3×3×3 k-mesh) and 21 s (80 k-points) on 16 vCPUs (AMD EPYC).", "Our DFT code, r²SCAN single point with band energies, 3 runs (70 atoms, 3×3×3 k-mesh): from 16 s (bands at 59 k-points) to 35 s (bands at 107 k-points) on 16 vCPUs (AMD EPYC), summing to 73 s.", "Our DFT code, HSE06 single point with band energies (70 atoms, 12 k-points, bands at 3 k-points): 2.4 min on 16 vCPUs (AMD EPYC).", "Our DFT code, r²SCAN single point with band energies (70 atoms, 36 k-points, bands at 4 k-points): 6 s on 16 vCPUs (AMD EPYC).", "Our DFT code, r²SCAN DFPT Γ-point phonons, permittivity and Born charges with their ground state (70 atoms, 3×3×3 k-mesh, further k-points of its own for the field's response): 1.7 min on 16 vCPUs (AMD EPYC).", "pydefect, finite-size charge corrections, 11 runs: 2 to 3 s each on 4 vCPUs (AMD EPYC), summing to 26 s.", "Its runs, timed or not, include those on the perfect crystal, and any on an element, but not those behind its hull of competing phases."]}}